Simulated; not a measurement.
{"what": "the Hf 4f and O 1s XPS lines at a defect", "defect": "a vacancy of O", "place": "4.5 Å from the electrode's outer plane at interface 1, in the amorphous HfO₂", "stack": "amorphous HfO₂ and amorphous SiO₂ between TiN(001) electrodes with 1.7 more O per nm²", "series": ["XPS lines: A vacancy of O, in a stack of amorphous HfO₂ and amorphous SiO₂ between TiN(001) electrodes with 1.7 more O per nm², by its depth"], "model": "The clean cell has 311 atoms and an area of 116 Å², with sides of 10.8 and 10.8 Å. It repeats the electrode and the oxide with no vacuum, so it's a shorted capacitor with two interfaces, whose outer planes of metal are 23.0 Å apart. The amorphous HfO₂ lies at interface 1 and reaches 12.2 Å from it, and the amorphous SiO₂ at interface 2. The electrode is 5 atomic planes of rock-salt TiN(001). It has r²SCAN's lattice. The oxide has 2 O atoms beyond its formula for each interface. So thin a glass lies partly in layers along the electrodes. The clean stack has fields of its own, which a charged defect feels: its bands fall towards the boundary between the oxides from both sides, by about 1.2 eV through the SiO₂. The learned potential PET-MAD melted the oxide and cooled it over 19 ps to its bulk's density, with springs that kept the electrode whole, the silica fully bonded and the layers from mixing. r²SCAN took the lowest of 3 such stacks, tried 56 local disturbances on it (none of the last round lowered it by over 0.06 eV), and relaxed its atoms and period. It is one model, and a real interface has many structures. A barrier comes from a straight line through the oxide's inner potentials, extended towards the metal, though in a glass they can bend. ", "method": "XPS binding energies by ΔSCF in VASP 6.6.1, with plane waves to 420 eV and PAW potentials, in the meta-GGA r²SCAN, the meta-GGA LAK and the GGA PBEsol, each self-consistent. A binding energy is the total energy with one core electron taken from one atom, less the ground state's, with the atoms held. The valence electrons relax about the hole. The hole is spherical and has no spin, and the other core electrons are frozen, so there are no multiplets, spin–orbit splittings, satellites or widths. The structures were relaxed beforehand in our DFT code's r²SCAN. The runs have the one k-point (¼, ¼, 0), 0.2 eV of Gaussian smearing and no spin. The electron goes to the Fermi level, so the cell stays neutral. The hole's periodic images are removed by this study's own model of a Gaussian charge between grounded plates, with the oxide's calculated optical permittivity. The metal's electrons screen the hole, partly on its own atom, whose gain is counted in the bands within about 1 eV of the Fermi level. Holes are made only in the metal and within about 5.5 Å of it, since in so small a cell a further one and its images can pull the oxide's conduction band down to the Fermi level. The defect has the lowest form that a search found near its site, from starts that were built by rule or proposed by learned potentials. It's named as it was built, and its bonds show what it became. Only a few of the added and near atoms have a hole. Most near ones were picked for a bond to an added atom or for the largest change of their potential in our DFT code, so they aren't typical. The Fermi level sets its charge. Its own images are removed by that model too, with the static permittivity and a charge that is fitted to the far atoms' levels. The PAW files are Hf_sv_GW, N, O, Si_GW and Ti_sv. Where mixing didn't settle, a run went on by direct minimisation, and any error from FEXCP is that first try's.", "known_errors": "Against measurements, this study's HSE06 values (r²SCAN's at metals) were off on average by 0.32 eV (28.4%) in 55 shifts of atoms at interfaces or defects (with the right sign in 50 of the 51 of 0.3 eV or more), 0.33 eV (12.1%) in 16 shifts between layers (with the right sign in 16 of the 16 of 0.3 eV or more) and 0.42 eV (42% of a typical shift of 1 eV) in 38 lines counted from another element's or from a metal's Fermi level. Our marks are 25% with nine right signs in ten for each of the first two groups, and 0.5 eV for the third. By those, the first misses. Without GeO₂'s values, whose miss led us to change Ge's PAW file, the first group was 0.29 eV (26.6%) off, and the first misses. 49 more measured values have no calculated one. A measured peak's assignment to a bonding is itself often inferred, and some were measured on another shell, as Ga's and Ge's 3d. Of the shifts in the first two groups, O's 12 were 0.50 eV (32.1%) off. As a test of the frozen core, HSE06's shifts between gas molecules were set against all-electron ΔSCF in PySCF: Hf 4f was, on average over 3 shifts, 0.29 eV (21%) too large; O 1s was, on average over 15 shifts, 0.02 eV (1%) off. The oxide's binding energies include this model's interface dipole, and are probably too high: against 18 measurements, such stacks' barriers for electrons in our DFT code's HSE06 were 0.8 eV off on average (25%) with oxidised interfaces and 1.3 eV (42%) with stoichiometric ones, mostly too low. In r²SCAN, in two stacks on Ru, a 4 × 4 mesh of k-points lowered the metal's line by 0.12 to 0.13 eV, which can be most of a metal atom's shift, and six of the oxide's by up to 0.06 eV (6% of a shift of 1 eV). In four stacks, twice the area moved eight of the oxide's lines by −0.07 to +0.12 eV. It raised most those whose hole draws part of an electron into the oxide, as happens where the barrier is low. ", "notes": ["The clean stack has fields of its own, which a charged defect feels: its bands fall towards the boundary between the oxides from both sides, by about 1.2 eV through the SiO₂. ", "No value is given where the hole and its periodic images pull an empty level of the oxide down to the Fermi level, and so draw electrons from the metal, which sudden photoemission need not do. That is so in r²SCAN, LAK and PBEsol for Hf132 in the clean stack, Hf195 in the clean stack, Hf230 in the clean stack, O142 in the clean stack and O142 with the defect, and in r²SCAN and LAK for Hf195 with the defect."], "conventions": "A shift is positive where the binding energy is higher, and counts from a layer's mean line in the clean stack: Hf 4f and O 1s from that of the amorphous HfO₂. A mean line is that of the layer's regular inner atoms, with their mean initial state and the mean screening of up to three of them. In the oxide they are those 3 to 5.5 Å from the metal, which screens them more than it would a thick film, and so unevenly that this zero is uncertain by a few tenths of an eV. A shift's initial-state part is that of the core's Kohn–Sham level in the ground state, and its final-state part is the rest, which comes from how the hole is screened. Each binding energy is calculated as a difference from the same line in a gas, and put on an absolute scale by the measured O 1s at 539.9 eV in H₂O (as given in Huang, J. Chem. Theory Comput., 20, 7990, 2024). A shift uses no measured value. Bader charges are our DFT code's, in r²SCAN, without the hole. Atoms keep their numbers in the clean stack. A depth counts from the plane that divides two layers, which an interface's own atoms can lie on either side of. Added atoms follow the last. A change is an atom's binding energy with the defect, less its own in the clean stack. Places in Å count from the defect's centre, with z across the layers.", "mean_lines_of_the_clean_stack": [{"line": "Hf 4f", "layer": "amorphous HfO₂", "inner_atoms": 5, "of_which_a_hole_counts_in_the_mean": 0, "shift_eV": "the zero", "standard_deviation_of_their_initial_state_shifts_in_PBEsol_eV": 0.24}, {"line": "O 1s", "layer": "amorphous HfO₂", "inner_atoms": 14, "of_which_a_hole_counts_in_the_mean": 3, "shift_eV": "the zero", "O 1s binding energy from the Fermi level, eV": {"r²SCAN": 531.36, "LAK": 531.4, "PBEsol": 531.33}, "standard_deviation_of_their_initial_state_shifts_in_PBEsol_eV": 0.29, "part of the line that is screening by the other layers, in the continuum model, eV": -0.28}, {"line": "O 1s", "layer": "amorphous SiO₂", "inner_atoms": 12, "of_which_a_hole_counts_in_the_mean": 3, "shift_eV": {"r²SCAN": 1.3, "LAK": 1.36, "PBEsol": 1.25}, "O 1s binding energy from the Fermi level, eV": {"r²SCAN": 532.67, "LAK": 532.76, "PBEsol": 532.59}, "standard_deviation_of_their_initial_state_shifts_in_PBEsol_eV": 0.3, "part of the line that is screening by the other layers, in the continuum model, eV": -0.7}], "the_same_atoms_in_the_clean_stack": [{"atom": "Hf195", "place": "3.6 Å into the amorphous HfO₂ from the electrode's outer plane at interface 1", "bonds_angstrom": {"O309": 2.038, "O180": 2.102, "O186": 2.11, "O165": 2.129, "O155": 2.141, "O191": 2.405, "O166": 2.419}, "bader_charge": 2.7}, {"atom": "O142", "place": "5.4 Å into the amorphous HfO₂ from the electrode's outer plane at interface 1", "bonds_angstrom": {"Hf200": 1.931, "Hf196": 2.002, "Hf136": 2.767}, "bond_angles_degrees": [87, 92, 166], "bader_charge": -1.3}, {"atom": "O155", "place": "4.0 Å into the amorphous HfO₂ from the electrode's outer plane at interface 1", "bonds_angstrom": {"Hf235": 2.126, "Hf195": 2.141, "Hf137": 2.153, "Hf205": 2.445}, "bader_charge": -1.36, "O 1s shift, eV": {"r²SCAN": -0.01, "LAK": -0.02, "PBEsol": 0.01}, "parts_of_PBEsol's_shift_eV": {"initial_state": -0.02, "final_state": 0.03}, "O 1s binding energy from the Fermi level, eV": {"r²SCAN": 531.35, "LAK": 531.38, "PBEsol": 531.34}, "its_gain_of_electrons_with_the_hole_in_r²SCAN": 0.0}], "with_the_defect": [{"place": "4.5 Å into the amorphous HfO₂ from the electrode's outer plane at interface 1", "atoms_with_a_hole": [{"atom": "Hf195", "which": "2.1 Å from the defect's centre", "place": "3.6 Å into the amorphous HfO₂ from the electrode's outer plane at interface 1", "bonds_angstrom": {"O309": 2.025, "O180": 2.089, "O155": 2.114, "O165": 2.197, "O191": 2.385, "O166": 2.451, "Hf196": 3.446}, "bader_charge": 2.26, "Hf 4f binding energy from the Fermi level, less that of gaseous HfF₄ from the vacuum, eV": {"PBEsol": -8.56}}, {"atom": "O142", "which": "2.7 Å from the defect's centre", "place": "5.2 Å into the amorphous HfO₂ from the electrode's outer plane at interface 1", "bonds_angstrom": {"Hf200": 1.949, "Hf196": 1.963}, "bond_angles_degrees": [156], "bader_charge": -1.3}, {"atom": "O155", "which": "2.4 Å from the defect's centre", "place": "4.0 Å into the amorphous HfO₂ from the electrode's outer plane at interface 1", "bonds_angstrom": {"Hf137": 2.086, "Hf195": 2.114, "Hf235": 2.137, "Hf205": 2.585}, "bader_charge": -1.37, "O 1s shift, eV": {"r²SCAN": -0.08, "LAK": -0.1, "PBEsol": -0.04}, "parts_of_PBEsol's_shift_eV": {"initial_state": 0.04, "final_state": -0.08}, "O 1s binding energy from the Fermi level, eV": {"r²SCAN": 531.28, "LAK": 531.3, "PBEsol": 531.3}, "its_gain_of_electrons_with_the_hole_in_r²SCAN": 0.0, "change_eV": {"r²SCAN": -0.07, "LAK": -0.08, "PBEsol": -0.05}, "parts_of_PBEsol's_change_eV": {"initial_state": 0.06, "final_state": -0.11}}], "near_atoms_angstrom": {"Hf196": [0.01, -1.56, 1.17], "Hf137": [-1.19, 1.67, 0.29], "Hf195": [1.8, 0.58, -0.86], "O155": [0.67, 2.31, -0.42], "O309": [1.0, -0.61, -2.28], "O142": [-1.88, -1.75, 0.68], "O191": [2.15, 0.9, 1.48], "O151": [-0.61, -0.42, 2.78], "O145": [-0.16, 2.12, 2.01], "O175": [-2.14, 1.31, -1.7], "O162": [1.06, -2.86, -0.1], "O179": [-2.77, 0.87, 1.38], "O180": [3.29, -0.73, -0.17], "O210": [1.9, -1.37, 2.55], "Hf143": [1.02, 0.79, 3.31], "Hf174": [1.07, -2.72, -2.2], "Hf235": [1.92, 3.02, 1.16]}, "PBEsol's initial-state changes of the near atoms' lines, with no hole, eV": {"Hf196 4f": 0.15, "Hf137 4f": -0.02, "Hf195 4f": -0.28, "O155 1s": 0.06, "O309 1s": 0.11, "O142 1s": 0.18, "O191 1s": 0.06, "O151 1s": 0.1, "O145 1s": 0.04, "O175 1s": 0.01, "O162 1s": 0.02, "O179 1s": -0.04, "O180 1s": -0.01, "O210 1s": -0.04, "Hf143 4f": 0.04, "Hf174 4f": -0.04, "Hf235 4f": -0.04}}], "median minutes for one hole on 32 CPUs, with each functional starting from the last one's orbitals": {"PBEsol": 23.6, "r²SCAN": 12.4, "LAK": 12.8}, "run_times": ["single points of the ground state in VASP, in PBEsol, then r²SCAN, then LAK, 2 runs (310 to 311 atoms): 2,135 to 4,855 s each on 32 vCPUs (AMD EPYC, Intel Xeon).", "single points with a core hole in VASP, in PBEsol, then r²SCAN, then LAK, 14 runs (310 to 311 atoms): 1,624 to 17,104 s each on 32 vCPUs (AMD EPYC, Intel Xeon)."]}